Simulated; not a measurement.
{"formula": "Dy2CdTe4", "space_group": "Fd-3m", "property": "electronic permittivity and Born charges", "method": {"name": "HSE06 perturbation theory, with the ions held, on the structure from r²SCAN+rVV10", "program": "our DFT code", "known_error": "In our tests of HSE06 on 19 crystals without moments, the electronic permittivity was typically 2% from the measured one, and at worst 35% too low, but no tested crystal had 4f in the core."}, "notes": ["The structure's stability wasn't tested in HSE06.", "The values leave out spin–orbit coupling.", "The remaining notes are on the crystal's structure and ground state.", "Dy is calculated as trivalent, with its 4f electrons held in the core, so their moment and levels are left out. Its PAW file is pslibrary's, regenerated with an added f projector that was set by agreement with VASP.", "The ground state leaves out spin–orbit coupling, which may narrow or close its gap.", "Without spin–orbit coupling, a narrow gap in r²SCAN+rVV10 of a compound of Sb, Te, Hg or Tl can be too wide as well as too narrow."], "caution": "Some of these results are doubtful; see the notes after them.", "values": {"electronic_permittivity": null, "refractive_index": null, "principal_refractive_indices": null, "birefringence": null, "reflectance_below_the_gap": null, "electronic_polarisability_Å3_per_formula_unit": null, "electronic_permittivity_tensor": null, "born_charges_e": null}, "structure": {"origin_choice": 2, "cell": {"a": 12.503}, "sites": [["Dy", "16c", 0, 0, 0], ["Cd", "8b", 0.375, 0.375, 0.375], ["Te", "32e", 0.2447, 0.2447, 0.2447]], "relaxed_in": "r²SCAN+rVV10", "starting_structure": "a calculated one from the Materials Project"}, "ground_state": {"method": "r²SCAN+rVV10", "program": "our DFT code", "energy_above_hull_meV_per_atom": 22, "magnetic_order_without_4f_moments": "none"}, "notes_on_the_results": {"notes": ["The numbers that follow are only as calculated, and are too unsure to count as results. The response to a field didn't converge with the k-points of our usual mesh, and no finer one was run. Our DFT code puts the error of ε∞ at 2.9.", "Electronic permittivity ε∞, with the ions held: 7.62. Well below the gap and above the vibrations, the mean gives a refractive index of 2.760.", "Born charges in e, as means over directions: Dy +3.72 (principal values +3.26, +3.26 and +4.63), Cd +2.78, Te −2.55 (principal values −3.15, −2.26 and −2.26).", "Where the gap without exact exchange is narrow or closed, as it is here, HSE06's electronic permittivity can be far off.", "The remaining notes are on the crystal's structure and ground state.", "A further run in VASP shows that spin–orbit coupling may open, close or invert a gap in the ground state."]}, "run_times": {"this_property": ["Our DFT code, HSE06 single point (14 atoms, 16 k-points): 57 s on 16 vCPUs (AMD EPYC).", "Our DFT code, HSE06 DFPT permittivity and Born charges with their ground state (14 atoms, 16 k-points, 16-point k-mesh for the field's response in a reduced basis, 2×2×2 k-mesh for the exact exchange in that response): 34 min on 32 vCPUs (AMD EPYC).", "Together these used 18 vCPU-hours."]}}